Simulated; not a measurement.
{"formula": "FeCo6Pt", "space_group": "C2/m", "property": "magnetocrystalline anisotropy and orbital moments", "method": {"name": "r²SCAN with spin–orbit coupling, in the projected form, by second variation, summed by tetrahedra, without the spins' canting", "program": "dft", "known_error": "On 20 ferromagnetic metals in our tests, given their measured structures and orders, it had the measured easy direction for 16 and the anisotropy constant within a factor of two for 10, but another order can reverse its sign. r²SCAN has no unique form for spins that can tilt. On 60 random magnets with small cells, in the DFT code but with smearing, older PAW data and coarser k-meshes, the spin–orbit part in its multicollinear form, which we trust less, differed from the projected form's by a median of 21%, and had the other sign for 6."}, "notes": ["The anisotropy field is 2K/M, the magnetic hardness is √(K/μ₀M²), and the bound on the energy product is for a coercivity as large as that field.", "With so heavy an element, second variation can be a third off a self-consistent result.", "The anisotropy is for 0 K, and includes the dipolar energy. We haven't tested the orbital moments against measurements.", "An element's sites are numbered as they come in the structure.", "The remaining notes are on the crystal's structure and ground state.", "r²SCAN puts the magnetic metals Cr, Fe and Co too low in energy beside many of their compounds, so one that has been made can seem unstable, most of all where that element is among its competing phases.", "r²SCAN can give a metal moments that are too large, or that the real one lacks, and can choose the wrong order."], "values": {"anisotropy_constant_MJ_per_m3": 1.17, "anisotropy_energy_meV_per_magnetic_atom": 0.097, "easy_axis": "[1 0 0.92]", "hard_axis": "b", "direction_is_clear_of_the_k_point_error": true, "anisotropy_field_T": 1.6, "magnetic_hardness_parameter": 0.67, "bound_on_the_energy_product_kJ_per_m3": 655, "spin_magnetisation_T": 1.81, "orbital_moments_μB": {"spins along [1 0 0.92]": {"Fe": 0.059, "Co1": 0.071, "Co2": 0.086, "Co3": 0.067, "Pt": 0.114}, "spins along [−0.54 0 1]": {"Fe": 0.054, "Co1": 0.079, "Co2": 0.077, "Co3": 0.079, "Pt": 0.108}}}, "structure": {"cell": {"a": 8.055, "b": 3.575, "c": 7.235, "beta": 116.72}, "sites": [["Fe", "2a", 0, 0, 0], ["Co", "4i", 0.2437, 0, 0.3644], ["Co", "4i", 0.2531, 0, 0.8781], ["Co", "4i", 0.4958, 0, 0.2413], ["Pt", "2c", 0, 0, 0.5]], "relaxed_in": "r²SCAN", "starting_structure": "a calculated one from the Alexandria database"}, "ground_state": {"method": "r²SCAN", "program": "dft", "energy_above_hull_meV_per_atom": 91, "magnetic_order": "ferromagnetic"}, "notes_on_the_results": {"notes": ["Spin–orbit coupling is added to the collinear state by second variation. In r²SCAN the spin moments within atomic spheres are Fe 2.93, Co1 2.03, Co2 1.97, Co3 1.97, Pt 0.41 μB. The magnetic atoms are taken to be those of Fe, Co1, Co2 and Co3.", "The easiest direction is [1 0 0.92]. Spins along [−0.54 0 1] cost 0.097 meV per magnetic atom more, and along b, the hardest, 0.178. The barrier between the first two is K = 1.17 MJ/m³, to within about 0.07 from the k-points and how they are summed.", "In meV per magnetic atom, the energy along [−0.54 0 1] less that along [1 0 0.92] is made of +0.092 from spin–orbit coupling in second variation with smearing, +0.004 from removing the smearing and +0.000 from the dipolar fields between the atoms (without a sample's shape). Half the change in each element's spin–orbit energy is Fe +0.021, Co −0.072, Pt +0.134. That splits what two elements cause together equally between them, and would add up to the first part if second order were exact.", "Orbital moments are means over a site's atoms, projected on orthogonalised (Löwdin) atomic orbitals, in second variation, and positive where parallel to the atom's spin.", "The dipolar part is summed over the spin density of the run without spin–orbit coupling. It leaves out each atom's field on itself, taking an atom to be all the points that lie nearest to it.", "In its projected form, r²SCAN sees the spin density only along the direction that is being tested, so a tilt of the spins away from that direction has no exchange field. Symmetry lets the spins cant when they lie along some of these directions. The projected form leaves out the energy of that canting, which can exceed the whole anisotropy, and reverse its sign.", "The finest k-mesh has 12,150 points. The directions' energies are summed on it by tetrahedra, which have no smearing but converge more slowly with the k-mesh. The density, the spin and orbital moments and the elements' shares have a Gaussian smearing of 0.1 eV. The PAW data and the cutoff, of 627 eV, are the defaults of the DFT code."]}, "run_times": {"this_property": ["r²SCAN single point (8 atoms, 450 k-points, spin-polarised): 25 s on 8 vCPUs (Intel Xeon).", "NumPy and SciPy, dipolar sum over the spin density: 2 s on 8 vCPUs (Intel Xeon).", "r²SCAN single point with force-theorem magnetic anisotropy, continued from the converged state, 2 runs (8 atoms, 450 k-points, spin-polarised): 3.9 min (3,600-point k-mesh for the non-self-consistent bands) and 7.9 min (12,150-point k-mesh for the non-self-consistent bands) on 8 vCPUs (Intel Xeon).", "Together these used 98 vCPU-minutes."]}}